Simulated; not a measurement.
{"formula": "SrCaMnWO6", "space_group": "F-43m", "property": "magnetic ordering temperature, exchange couplings and magnons", "method": {"name": "r²SCAN+U (U = 1.7 eV on Mn and 3 eV on W) fit to collinear orders' energies, with a classical Monte Carlo", "program": "The DFT code and UppASD 6.0.2", "known_error": "On oxides and fluorides with a U it was mostly too low, and came within a quarter of the measured ordering temperature for 7 of 9 in our first test but only 1 of 11 in a second, where it gave 0.1 to 2 times the measured one, and it was far too high for a ferromagnetic iodide."}, "notes": ["The couplings are from the energies of collinear orders, with the relaxed crystal held. 10 runs were made, in cells of up to 40 atoms. The k-meshes have 16 to 36 points.", "The magnons are from linear spin-wave theory without anisotropy.", "The Curie–Weiss temperature is much rougher than an ordering temperature, and can have the wrong sign where couplings compete.", "A coupling's neighbours are the number of such pairs that an atom of its first site has, on average.", "With the same couplings, quantum spins S would have mean-field and Curie–Weiss temperatures (S + 1)/S times as large as these classical ones.", "With a U the couplings and magnons may still be too strong. Classical spins order too low, which can hide that in the temperature.", "The values leave out spin–orbit coupling.", "The remaining notes are on the crystal's structure and ground state.", "In our tests on oxides of divalent Mn or Ni, the gap in r²SCAN with a U was mostly too narrow, by up to 1.8 eV.", "r²SCAN+U can choose the wrong magnetic order, or give one to a crystal that really has none."], "caution": "Some of these results are doubtful; see the notes after them.", "structure": {"cell": {"a": 8.003}, "sites": [["Sr", "4a", 0, 0, 0], ["Ca", "4b", 0.5, 0.5, 0.5], ["Mn", "4c", 0.25, 0.25, 0.25], ["W", "4d", 0.75, 0.75, 0.75], ["O", "24g", 0.5117, 0.25, 0.25]], "relaxed_in": "r²SCAN+U (U = 1.7 eV on Mn and 3 eV on W)", "starting_structure": "a calculated one from the Materials Project"}, "values": {"neel_temperature_K": 16, "mean_field_temperature_K": 28, "curie_weiss_temperature_K": -93, "model_keeps_the_order": true, "magnon_bandwidth_meV": 6.3, "fastest_magnon_speed_km_per_s": 4.4, "slowest_magnon_speed_km_per_s": 1.9, "mean_spins_with_what_they_induce_μB": {"Mn": 5.0}, "chief_couplings": [{"pair": "Mn–Mn", "distance_Å": 5.66, "neighbours": 12, "spins": "half opposed", "J_meV": -1.41}, {"pair": "Mn–Mn", "distance_Å": 8.0, "neighbours": 6, "spins": "opposed", "J_meV": -1.21}]}, "ground_state": {"method": "r²SCAN+U", "program": "dft", "energy_above_hull_meV_per_atom": 95, "magnetic_order": "antiferromagnetic"}, "notes_on_the_results": {"notes": ["They are fitted to E = −Σ J e·e over pairs of unit vectors, so a positive J favours parallel spins. There are 2 couplings, out to 8.0 Å, which take in those of longer bonds. The fit misses the energies by 0.14 meV per spin, where those energies span 16 meV per spin.", "All of one atom's couplings add up to: Mn +7.25 meV. In such a sum each counts as positive where it favours this order. In the model, parallel spins lie 16 meV per spin above this order, with the structure held.", "In the model this order is stable against every small turn, so no spiral, canting or other order lies lower.", "Couplings that oppose this order cancel 54% of those that favour it. The Monte Carlo's figure is sensitive to errors in that share."]}, "run_times": {"this_property": ["r²SCAN+U single point, 8 runs (spin-polarised): from 15 s (20 atoms, 32 k-points) to 59 s (40 atoms, 16 k-points) on 4 vCPUs (AMD EPYC), summing to 3.8 min.", "r²SCAN+U single point, 2 runs (40 atoms, 16 k-points, spin-polarised): 15 to 19 s each on 16 vCPUs (AMD EPYC).", "UppASD, classical Heisenberg Monte Carlo temperature scan with the model's ground state and spin waves (2 spins and 18 couplings per cell, supercells of some thousands of spins): 42 s on 16 vCPUs (AMD EPYC).", "Together these used 35 vCPU-minutes."]}}